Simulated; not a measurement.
{"formula": "BaSnO3", "space_group": "Pm-3m", "property": "infrared spectrum", "method": {"name": "r²SCAN, from the harmonic vibrations at Γ and the Born charges", "program": "dft", "known_error": "In our tests of r²SCAN on 200 measured infrared and Raman lines of 41 crystals, half of the frequencies were within 1.6% and nine in ten within 7%, soft ones worst, but no intensity was compared with a measurement."}, "notes": ["By symmetry, the optical modes are 3T1u, seen in infrared spectra alone; and T2u, seen in neither.", "The lines are at their harmonic, transverse frequencies. Stability away from Γ wasn't calculated. Intensities are areas, averaged over directions and for a mole of the formula as it's written. A relative one has the largest as 100, and is null where symmetry forbids the line. Only the main shares of the kinetic energy are given. A line with no motion named may still stretch bonds.", "The values leave out spin–orbit coupling.", "The remaining notes are on the crystal's structure and ground state.", "The gap of an oxide of Zn, Cd, In or tetravalent Sn in r²SCAN is often half the real one."], "values": {"infrared_active_lines": 3, "strongest_line_cm-1": 247, "its_intensity_km_per_mol": 2074, "total_intensity_km_per_mol": 4039, "highest_polar_longitudinal_frequency_cm-1": 710, "lines": [{"frequency_cm-1": 132, "symmetry": "T1u", "relative_intensity": 17, "raman_active": false, "kinetic_energy": "Ba 55%, Sn 30%, O 15%"}, {"frequency_cm-1": 230, "symmetry": "T2u", "relative_intensity": null, "raman_active": false, "kinetic_energy": "O 100%"}, {"frequency_cm-1": 247, "symmetry": "T1u", "relative_intensity": 100, "raman_active": false, "kinetic_energy": "O 74%, Sn 26%"}, {"frequency_cm-1": 615, "symmetry": "T1u", "relative_intensity": 78, "raman_active": false, "kinetic_energy": "O 95%", "motion": "stretches Sn–O"}]}, "structure": {"cell": {"a": 4.131}, "sites": [["Ba", "1a", 0, 0, 0], ["Sn", "1b", 0.5, 0.5, 0.5], ["O", "3c", 0, 0.5, 0.5]], "relaxed_in": "r²SCAN", "starting_structure": "a measured one from the Crystallography Open Database"}, "ground_state": {"method": "r²SCAN", "program": "dft", "energy_above_hull_meV_per_atom": 0, "magnetic_order": "none"}, "notes_on_the_results": {"notes": ["The Born charges, as means over directions and each element's atoms, are 2.74 for Ba, 4.44 for Sn and −2.39 for O. A flat surface's strongest phonon polariton, at which the permittivity is −1, lies at 689 cm⁻¹."]}, "run_times": {"this_property": ["r²SCAN DFPT Γ-point phonons, permittivity and Born charges with their ground state (5 atoms, 256 k-points, 256-point k-mesh for the field's response in a reduced basis): 5.0 min on 4 vCPUs (Intel Xeon)."]}}